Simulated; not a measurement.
{"material": "Y₃Au₂ on c-BN(110)", "family": "contacts to nitride semiconductors", "design": {"semiconductor": "c-BN", "face": "(110)", "contact": "Y3Au2"}, "name": "Y₃Au₂ on c-BN(110)", "semiconductor": "c-BN", "semiconductor_face": "(110)", "contact": "Y3Au2", "contact_structure": "relaxed from COD 2018283", "contact_space_group": "P4/mbm", "spin": "none, so any magnetic order is left out", "terminating_element": null, "segregated_element": null, "method": "Periodic cells of alternating semiconductor and contact, each with two interfaces and its own orientation of the contact, which takes the strain. The learned potential PET-MAD chose each cell's endings and arrangement. Our DFT code then relaxed all but the semiconductor's middle in r²SCAN (PAW, 480 eV). A barrier joins r²SCAN's Fermi level to the bulk's HSE06 band edges through the electrostatic potential in that middle, with spin–orbit coupling in the valence edge. It and the interface energy are means of the cell's two interfaces. The interface energy is against the bulk semiconductor and the strained contact, whose strain energy is the learned potential's, at the chemical potentials given, which are in the middle of any range that is left free, and against the pure element for any added atoms. That with no reservoir has each cell at the potentials that favour it least, of those that the two crystals allow. A relaxation has settled once its forces are under 0.12 eV/Å and the next step promises under 0.03 eV, or once they are under 0.35 eV/Å and two steps have gained under 0.03 eV.", "check_against_measurements": {"summary": "This method failed its comparison with measurements on such contacts. Against published electron barriers of 13 contacts on GaN and AlN, it was 1.16 eV off (root mean square), though studies of n-type and p-type layers differ by more than that among themselves. Within one study, the difference between two contacts was 1.00 eV off, which is worse than the 0.42 eV of predicting none. AlGaN₂, BN, most compounds and interface energies are unchecked. That comparison came before the search was made to favour stoichiometric faces, and a rerun of most of its cases was still worse than predicting none. The calculated gaps of GaN and AlN are 3.15 and 5.61 eV, against a measured 3.43 (Liu et al., MRS Proceedings) and 6.02 (Physical Review B 82, 075208, 2010). So these values are this method's, and aren't known to be a real contact's.", "properties": {}}, "notes": ["with one cell, the barrier is that of the arrangement found, and another search could give a different one", "every interface is clean and at 0 K; the search lets the outer 3 to 4 Å of each crystal mix, which for a reactive metal can take up most or all of the contact, as that may be only 11 Å thick", "the search is short and can miss the lowest arrangement, and the barriers have no image lowering or band bending", "the k-mesh is shifted to leave out the zone's centre, so states at a band's very edge aren't sampled; a negative barrier means that the Fermi level lies in the band, and its size is rough", "VASP supplied the band edges' small steps from the k-mesh to the true extrema, and the spin–orbit shift", "in choosing the cells, any more or less N than a stoichiometric face has was priced at whichever end of the semiconductor's range of chemical potentials favours it least"], "electron_barrier_eV": 2.64, "hole_barrier_eV": 3.14, "hse06_band_gap_eV": 5.78, "interface_energy_J_per_m2": 2.55, "interface_energy_with_no_reservoir_J_per_m2": 2.83, "values_are": "means over the cells", "cells_without_a_result": 0, "barrier_standard_error_eV": 0.27, "barrier_standard_error_is": "from the 0.27 eV by which such a contact's cells usually scatter", "chemical_potentials_against_the_elements_eV": {"B": -1.32, "N": -1.32, "Y": -0.65, "Au": -0.98}, "cells": [{"contact_face": "(100)", "contact_strains_percent": [-5.5, -5.7], "area_angstrom2": 55.4, "formula": "Au18B90N91Y28", "electron_barrier_eV": 2.64, "hole_barrier_eV": 3.14, "interface_energy_J_per_m2": 2.55, "k_mesh": [4, 4, 1], "largest_force_eV_per_angstrom": 0.214, "relaxation_settled": true, "thickest_mixed_layer_angstrom": 0.0, "contact_atoms": 46, "contact_atoms_over_3.6_angstrom_from_the_semiconductors": 36, "structure_from_the_learned_potential": {"lattice_angstrom": [[0.0, 7.227, 0.0], [-7.665, 0.0, 0.0], [-1.416, -0.163, 40.764]], "species": ["Y", "Y", "Au", "Au", "Y", "Y", "Y", "Y", "N", "B", "N", "N", "N", "N", "N", "N", "B", "B", "B", "B", "B", "N", "N", "B", "B", "N", "N", "B", "N", "B", "B", "B", "N", "B", "N", "N", "N", "N", "N", "N", "B", "B", "B", "B", "B", "N", "N", "N", "B", "N", "B", "N", "N", "B", "B", "B", "B", "N", "N", "N", "N", "N", "N", "B", "B", "B", "B", "B", "B", "N", "N", "N", "N", "N", "N", "B", "B", "B", "B", "B", "B", "N", "N", "N", "N", "N", "N", "B", "B", "B", "B", "B", "B", "N", "N", "N", "N", "N", "N", "B", "B", "B", "B", "B", "B", "N", "N", "N", "N", "N", "N", "B", "B", "B", "B", "B", "B", "N", "N", "N", "N", "N", "N", "B", "B", "B", "B", "B", "B", "B", "B", "N", "B", "B", "B", "N", "N", "B", "N", "N", "N", "N", "B", "B", "B", "N", "B", "N", "B", "N", "N", "N", "B", "B", "B", "B", "B", "B", "N", "N", "N", "B", "N", "N", "N", "B", "B", "B", "N", "B", "N", "B", "B", "N", "N", "N", "N", "B", "B", "B", "B", "B", "B", "N", "N", "N", "N", "N", "N", "Y", "Y", "Au", "Y", "Au", "Y", "Au", "Au", "Y", "Y", "Au", "Au", "Y", "Y", "Y", "Y", "Au", "Au", "Y", "Y", "Au", "Au", "Y", "Y", "Y", "Y", "Au", "Au", "Y", "Y", "Au", "Au", "Y", "Y", "Y", "Y", "Au", "Au"], "cartesian_positions_angstrom": [[-4.151, 6.866, -12.867], [-4.286, 3.218, -12.651], [-0.945, 6.924, -11.756], [-0.865, 3.168, -11.735], [-6.438, 4.943, -10.681], [-6.391, 1.433, -10.645], [-2.676, 4.982, -10.287], [-2.807, 1.598, -10.211], [-4.922, 3.158, -10.098], [-5.032, 3.7, -8.583], [-6.396, 4.512, -8.361], [-6.399, 0.792, -8.352], [-1.309, 0.803, -8.305], [-1.276, 4.492, -8.295], [-3.78, 4.522, -8.271], [-3.819, 0.767, -8.276], [-2.536, 3.676, -8.145], [-7.663, 3.807, -8.11], [-0.02, 0.13, -8.076], [-5.113, 0.116, -8.063], [-2.553, 0.077, -8.017], [-5.096, 2.663, -7.11], [-7.664, 2.682, -7.09], [-6.384, 5.387, -7.044], [-6.371, 1.825, -7.035], [-0.001, 6.292, -7.038], [-5.116, 6.276, -7.041], [-3.833, 5.367, -7.017], [-2.553, 2.652, -7.015], [-1.28, 1.801, -7.001], [-1.272, 5.393, -7.001], [-3.838, 1.798, -6.997], [-2.55, 6.26, -6.986], [-5.111, 3.593, -5.772], [-6.393, 4.494, -5.77], [-6.387, 0.896, -5.768], [-3.836, 4.492, -5.747], [-1.272, 0.892, -5.741], [-1.274, 4.502, -5.741], [-3.839, 0.889, -5.734], [-2.554, 3.605, -5.708], [-7.666, 3.613, -5.718], [-7.66, 0.003, -5.707], [-5.115, -0.003, -5.711], [-2.554, -0.001, -5.686], [-5.108, 2.706, -4.486], [-7.664, 2.709, -4.476], [-5.114, 6.32, -4.476], [-6.384, 5.408, -4.464], [-7.663, 6.318, -4.475], [-6.383, 1.81, -4.464], [-2.554, 2.697, -4.467], [-2.554, 6.313, -4.462], [-3.837, 5.406, -4.458], [-3.837, 1.805, -4.445], [-1.274, 5.41, -4.45], [-1.272, 1.805, -4.451], [-1.278, 4.517, -3.194], [-1.278, 0.903, -3.194], [-6.387, 4.517, -3.194], [-6.387, 0.903, -3.194], [-3.832, 4.517, -3.194], [-3.832, 0.903, -3.194], [0.0, 0.0, -3.194], [0.0, 3.613, -3.194], [-5.11, 0.0, -3.194], [-5.11, 3.613, -3.194], [-2.555, 0.0, -3.194], [-2.555, 3.613, -3.194], [0.0, 6.323, -1.916], [0.0, 2.71, -1.916], [-5.11, 6.323, -1.916], [-5.11, 2.71, -1.916], [-2.555, 6.323, -1.916], [-2.555, 2.71, -1.916], [-6.387, 1.807, -1.916], [-6.387, 5.42, -1.916], [-3.832, 1.807, -1.916], [-3.832, 5.42, -1.916], [-1.278, 1.807, -1.916], [-1.278, 5.42, -1.916], [-6.387, 0.903, -0.639], [-6.387, 4.517, -0.639], [-3.832, 0.903, -0.639], [-3.832, 4.517, -0.639], [-1.278, 0.903, -0.639], [-1.278, 4.517, -0.639], [-5.11, 3.613, -0.639], [-5.11, 7.227, -0.639], [-2.555, 3.613, -0.639], [-2.555, 7.227, -0.639], [0.0, 3.613, -0.639], [0.0, 7.227, -0.639], [-5.11, 2.71, 0.639], [-5.11, 6.323, 0.639], [-2.555, 2.71, 0.639], [-2.555, 6.323, 0.639], [-7.665, 2.71, 0.639], [-7.665, 6.323, 0.639], [-3.832, 5.42, 0.639], [-3.832, 1.807, 0.639], [-1.278, 5.42, 0.639], [-1.278, 1.807, 0.639], [-6.387, 5.42, 0.639], [-6.387, 1.807, 0.639], [-3.832, 4.517, 1.916], [-3.832, 0.903, 1.916], [-1.278, 4.517, 1.916], [-1.278, 0.903, 1.916], [-6.387, 4.517, 1.916], [-6.387, 0.903, 1.916], [-2.555, 0.0, 1.916], [-2.555, 3.613, 1.916], [0.0, 0.0, 1.916], [0.0, 3.613, 1.916], [-5.11, 0.0, 1.916], [-5.11, 3.613, 1.916], [-2.555, 6.323, 3.194], [-2.555, 2.71, 3.194], [0.0, 6.323, 3.194], [0.0, 2.71, 3.194], [-5.11, 6.323, 3.194], [-5.11, 2.71, 3.194], [-1.278, 1.807, 3.194], [-1.278, 5.42, 3.194], [-6.387, 1.807, 3.194], [-6.387, 5.42, 3.194], [-3.832, 1.807, 3.194], [-3.832, 5.42, 3.194], [0.006, 3.611, 4.451], [-7.672, -0.005, 4.454], [-1.283, 0.895, 4.46], [-2.562, 0.001, 4.462], [-5.116, 0.0, 4.452], [-2.555, 3.608, 4.453], [-6.378, 4.513, 4.47], [-6.396, 0.897, 4.47], [-5.103, 3.606, 4.455], [-3.831, 4.513, 4.468], [-3.842, 0.902, 4.473], [-1.279, 4.509, 4.469], [0.003, 6.309, 5.737], [-6.388, 5.414, 5.726], [-6.394, 1.802, 5.726], [-1.279, 1.79, 5.717], [-7.672, 2.693, 5.73], [-1.276, 5.412, 5.729], [-5.109, 6.305, 5.735], [-3.826, 5.416, 5.73], [-5.11, 2.695, 5.75], [-2.554, 2.692, 5.737], [-2.554, 6.31, 5.752], [-3.829, 1.798, 5.737], [-5.103, 3.612, 6.982], [0.005, -0.02, 6.988], [-7.668, 3.592, 6.969], [-2.558, 3.593, 6.982], [-5.11, -0.016, 6.977], [-1.286, 4.49, 7.017], [-1.277, 0.875, 6.999], [-6.387, 4.495, 7.015], [-2.558, -0.01, 7.004], [-6.379, 0.885, 7.023], [-3.825, 4.502, 7.015], [-3.842, 0.885, 7.036], [-6.399, 5.405, 8.278], [-1.274, 1.771, 8.268], [-6.392, 1.789, 8.295], [-7.67, 6.262, 8.293], [-1.278, 5.4, 8.291], [-7.661, 2.648, 8.285], [-3.831, 1.795, 8.314], [-3.818, 5.415, 8.306], [-2.551, 2.667, 8.327], [-5.114, 2.671, 8.322], [-5.117, 6.281, 8.329], [-2.547, 6.294, 8.344], [-5.096, 3.773, 9.334], [-5.126, 0.152, 9.346], [-7.663, 3.695, 9.349], [-2.554, 3.747, 9.38], [-0.012, 0.033, 9.423], [-2.548, 0.107, 9.484], [-1.266, 0.86, 9.518], [-1.261, 4.439, 9.55], [-3.833, 4.439, 9.555], [-6.381, 4.443, 9.585], [-6.398, 0.826, 9.61], [-3.86, 0.836, 9.627], [-0.313, 1.303, 11.609], [-7.408, 4.973, 11.672], [-2.358, 6.287, 11.88], [-4.215, 1.241, 12.1], [-2.338, 3.426, 12.01], [-4.34, 4.899, 13.556], [-6.35, 7.043, 13.647], [-6.351, 2.799, 13.644], [-1.472, 3.06, 14.651], [-1.494, 6.759, 14.58], [-4.206, 2.84, 15.781], [-4.196, 6.981, 15.751], [-6.425, 4.916, 16.212], [-6.63, 1.287, 16.336], [-2.789, 4.916, 17.463], [-2.511, 1.288, 17.686], [-0.381, 3.279, 18.087], [-0.372, 6.534, 18.106], [-5.328, 3.116, 19.166], [-5.324, 6.706, 19.17], [-2.581, 3.162, 20.154], [-2.584, 6.645, 20.152], [-0.311, 4.905, 20.758], [-0.348, 1.286, 20.71], [-4.063, 4.905, 22.064], [-3.972, 1.287, 22.044], [-6.342, 3.067, 22.438], [-6.348, 6.734, 22.456], [-1.419, 3.074, 23.701], [-1.425, 6.731, 23.742], [-4.114, 3.275, 24.68], [-4.133, 6.517, 24.725], [-6.528, 4.874, 25.064], [-6.232, 1.292, 24.935], [-2.592, 4.873, 26.762], [-2.945, 1.313, 26.661], [-0.439, 2.822, 26.661], [-0.444, 6.962, 26.687]]}, "structure_relaxed_in_r2scan": {"lattice_angstrom": [[0.0, 7.227, 0.0], [-7.665, 0.0, 0.0], [-1.304, -0.232, 40.697]], "species": ["Y", "Y", "Au", "Au", "Y", "Y", "Y", "Y", "N", "B", "N", "N", "N", "N", "N", "N", "B", "B", "B", "B", "B", "N", "N", "B", "B", "N", "N", "B", "N", "B", "B", "B", "N", "B", "N", "N", "N", "N", "N", "N", "B", "B", "B", "B", "B", "N", "N", "N", "B", "N", "B", "N", "N", "B", "B", "B", "B", "N", "N", "N", "N", "N", "N", "B", "B", "B", "B", "B", "B", "N", "N", "N", "N", "N", "N", "B", "B", "B", "B", "B", "B", "N", "N", "N", "N", "N", "N", "B", "B", "B", "B", "B", "B", "N", "N", "N", "N", "N", "N", "B", "B", "B", "B", "B", "B", "N", "N", "N", "N", "N", "N", "B", "B", "B", "B", "B", "B", "N", "N", "N", "N", "N", "N", "B", "B", "B", "B", "B", "B", "B", "B", "N", "B", "B", "B", "N", "N", "B", "N", "N", "N", "N", "B", "B", "B", "N", "B", "N", "B", "N", "N", "N", "B", "B", "B", "B", "B", "B", "N", "N", "N", "B", "N", "N", "N", "B", "B", "B", "N", "B", "N", "B", "B", "N", "N", "N", "N", "B", "B", "B", "B", "B", "B", "N", "N", "N", "N", "N", "N", "Y", "Y", "Au", "Y", "Au", "Y", "Au", "Au", "Y", "Y", "Au", "Au", "Y", "Y", "Y", "Y", "Au", "Au", "Y", "Y", "Au", "Au", "Y", "Y", "Y", "Y", "Au", "Au", "Y", "Y", "Au", "Au", "Y", "Y", "Y", "Y", "Au", "Au"], "cartesian_positions_angstrom": [[-3.925, 6.959, -12.835], [-4.094, 3.34, -12.584], [-0.958, 7.013, -11.727], [-0.965, 3.236, -11.808], [-6.484, 5.014, -10.747], [-6.374, 1.513, -10.694], [-2.586, 5.068, -10.174], [-2.729, 1.718, -10.095], [-4.917, 3.273, -10.129], [-5.032, 3.823, -8.683], [-6.383, 4.548, -8.386], [-6.396, 0.835, -8.353], [-1.326, 0.86, -8.263], [-1.274, 4.516, -8.256], [-3.793, 4.572, -8.263], [-3.817, 0.82, -8.254], [-2.555, 3.672, -8.205], [-7.657, 3.814, -8.178], [-0.027, 0.13, -8.158], [-5.111, 0.123, -8.128], [-2.56, 0.154, -7.939], [-5.1, 2.685, -7.063], [-7.654, 2.718, -7.09], [-6.378, 5.425, -7.087], [-6.356, 1.848, -7.077], [-0.003, 6.323, -7.054], [-5.113, 6.316, -7.041], [-3.84, 5.405, -7.035], [-2.56, 2.706, -7.001], [-1.285, 1.843, -7.026], [-1.272, 5.421, -7.025], [-3.85, 1.842, -7.009], [-2.552, 6.3, -6.97], [-5.112, 3.604, -5.795], [-6.391, 4.516, -5.777], [-6.393, 0.911, -5.759], [-3.837, 4.513, -5.741], [-1.27, 0.916, -5.733], [-1.27, 4.517, -5.736], [-3.831, 0.9, -5.723], [-2.558, 3.62, -5.73], [-7.658, 3.623, -5.75], [-7.658, 0.012, -5.739], [-5.118, 0.012, -5.731], [-2.552, 0.011, -5.684], [-5.111, 2.711, -4.476], [-7.657, 2.714, -4.478], [-5.112, 6.322, -4.475], [-6.383, 5.416, -4.484], [-7.661, 6.321, -4.476], [-6.381, 1.812, -4.477], [-2.55, 2.708, -4.461], [-2.555, 6.313, -4.454], [-3.842, 5.408, -4.472], [-3.837, 1.813, -4.462], [-1.27, 5.417, -4.466], [-1.268, 1.813, -4.464], [-1.278, 4.517, -3.194], [-1.278, 0.903, -3.194], [-6.387, 4.517, -3.194], [-6.387, 0.903, -3.194], [-3.832, 4.517, -3.194], [-3.832, 0.903, -3.194], [0.0, 0.0, -3.194], [0.0, 3.613, -3.194], [-5.11, 0.0, -3.194], [-5.11, 3.613, -3.194], [-2.555, 0.0, -3.194], [-2.555, 3.613, -3.194], [0.0, 6.323, -1.916], [0.0, 2.71, -1.916], [-5.11, 6.323, -1.916], [-5.11, 2.71, -1.916], [-2.555, 6.323, -1.916], [-2.555, 2.71, -1.916], [-6.387, 1.807, -1.916], [-6.387, 5.42, -1.916], [-3.832, 1.807, -1.916], [-3.832, 5.42, -1.916], [-1.278, 1.807, -1.916], [-1.278, 5.42, -1.916], [-6.387, 0.903, -0.639], [-6.387, 4.517, -0.639], [-3.832, 0.903, -0.639], [-3.832, 4.517, -0.639], [-1.278, 0.903, -0.639], [-1.278, 4.517, -0.639], [-5.11, 3.613, -0.639], [-5.11, 7.227, -0.639], [-2.555, 3.613, -0.639], [-2.555, 7.227, -0.639], [0.0, 3.613, -0.639], [0.0, 7.227, -0.639], [-5.11, 2.71, 0.639], [-5.11, 6.323, 0.639], [-2.555, 2.71, 0.639], [-2.555, 6.323, 0.639], [-7.665, 2.71, 0.639], [-7.665, 6.323, 0.639], [-3.832, 5.42, 0.639], [-3.832, 1.807, 0.639], [-1.278, 5.42, 0.639], [-1.278, 1.807, 0.639], [-6.387, 5.42, 0.639], [-6.387, 1.807, 0.639], [-3.832, 4.517, 1.916], [-3.832, 0.903, 1.916], [-1.278, 4.517, 1.916], [-1.278, 0.903, 1.916], [-6.387, 4.517, 1.916], [-6.387, 0.903, 1.916], [-2.555, 0.0, 1.916], [-2.555, 3.613, 1.916], [0.0, 0.0, 1.916], [0.0, 3.613, 1.916], [-5.11, 0.0, 1.916], [-5.11, 3.613, 1.916], [-2.555, 6.323, 3.194], [-2.555, 2.71, 3.194], [0.0, 6.323, 3.194], [0.0, 2.71, 3.194], [-5.11, 6.323, 3.194], [-5.11, 2.71, 3.194], [-1.278, 1.807, 3.194], [-1.278, 5.42, 3.194], [-6.387, 1.807, 3.194], [-6.387, 5.42, 3.194], [-3.832, 1.807, 3.194], [-3.832, 5.42, 3.194], [-0.005, 3.611, 4.469], [-7.668, -0.002, 4.469], [-1.28, 0.901, 4.464], [-2.556, -0.002, 4.474], [-5.111, -0.001, 4.471], [-2.558, 3.612, 4.469], [-6.392, 4.514, 4.464], [-6.389, 0.901, 4.469], [-5.114, 3.615, 4.465], [-3.836, 4.515, 4.468], [-3.834, 0.902, 4.472], [-1.282, 4.516, 4.469], [0.005, 6.32, 5.742], [-6.388, 5.416, 5.74], [-6.394, 1.808, 5.745], [-1.284, 1.8, 5.743], [-7.672, 2.705, 5.743], [-1.274, 5.419, 5.746], [-5.108, 6.319, 5.748], [-3.825, 5.422, 5.745], [-5.113, 2.712, 5.746], [-2.564, 2.705, 5.748], [-2.552, 6.322, 5.754], [-3.838, 1.805, 5.751], [-5.109, 3.629, 6.998], [-0.012, -0.003, 7.014], [-7.667, 3.614, 7.015], [-2.556, 3.623, 7.004], [-5.112, 0.014, 7.0], [-1.283, 4.517, 7.016], [-1.283, 0.904, 7.01], [-6.385, 4.52, 7.014], [-2.555, 0.006, 7.036], [-6.393, 0.899, 7.02], [-3.832, 4.528, 7.02], [-3.835, 0.911, 7.038], [-6.406, 5.428, 8.31], [-1.261, 1.809, 8.31], [-6.398, 1.812, 8.32], [-7.674, 6.299, 8.295], [-1.29, 5.436, 8.32], [-7.656, 2.693, 8.294], [-3.833, 1.826, 8.339], [-3.825, 5.456, 8.338], [-2.555, 2.698, 8.32], [-5.112, 2.707, 8.325], [-5.116, 6.325, 8.318], [-2.563, 6.336, 8.344], [-5.101, 3.806, 9.35], [-5.122, 0.185, 9.353], [-7.679, 3.639, 9.508], [-2.552, 3.787, 9.367], [-0.025, 0.02, 9.489], [-2.528, 0.121, 9.588], [-1.261, 0.917, 9.513], [-1.271, 4.479, 9.525], [-3.834, 4.475, 9.562], [-6.375, 4.486, 9.544], [-6.392, 0.85, 9.579], [-3.86, 0.888, 9.62], [-0.149, 1.392, 11.53], [-7.236, 5.032, 11.621], [-2.244, 6.229, 11.6], [-4.104, 1.261, 12.017], [-2.124, 3.454, 12.071], [-4.204, 4.926, 13.39], [-6.203, 7.039, 13.614], [-6.179, 2.861, 13.603], [-1.302, 3.095, 14.675], [-1.344, 6.739, 14.448], [-4.076, 2.971, 15.73], [-4.049, 6.919, 15.666], [-6.268, 4.95, 16.206], [-6.418, 1.3, 16.288], [-2.629, 4.948, 17.481], [-2.486, 1.301, 17.651], [-0.285, 3.21, 17.997], [-0.271, 6.642, 18.028], [-5.209, 3.118, 19.17], [-5.21, 6.729, 19.174], [-2.47, 3.16, 20.208], [-2.474, 6.696, 20.207], [-0.207, 4.926, 20.626], [-0.231, 1.313, 20.626], [-4.033, 4.933, 22.064], [-3.977, 1.315, 22.075], [-6.3, 3.113, 22.409], [-6.302, 6.743, 22.423], [-1.38, 3.122, 23.586], [-1.385, 6.732, 23.587], [-4.106, 3.258, 24.679], [-4.105, 6.594, 24.702], [-6.499, 4.92, 25.048], [-6.291, 1.325, 24.956], [-2.444, 4.901, 26.596], [-2.654, 1.331, 26.455], [-0.262, 2.95, 26.814], [-0.261, 6.89, 26.846]]}}], "notes_on_the_results": {"notes": ["the search could add or remove atoms at the chemical potentials given, as if from a reservoir, and the interface energy includes what that gained; had the two crystals been their only source, with pure elements left over, the same cells would give 2.83 J/m², or less if those elements reacted in turn"]}, "run_times": ["structure search with the learned potential PET-MAD (227 atoms): 940 s on 16 vCPUs (Intel Xeon).", "r²SCAN relaxation in our DFT code (227 atoms): 591 s on 16 vCPUs (Intel Xeon).", "r²SCAN single point in our DFT code (227 atoms): 1,635 s on 16 vCPUs (Intel Xeon)."]}